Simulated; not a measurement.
{"formula": "CuGa2AsTe2", "space_group": "I-4m2", "property": "surface energy and band edges", "of": {"face": "(1 0 0)", "termination": "CuGa2AsTe2, with CuGa2AsTe2 at 2.07 Å beneath it as cut"}, "method": {"name": "r²SCAN+rVV10 on a slab, with HSE06 for the band edges that are marked so", "program": "dft", "known_error": "In our tests on ten faces, ionisation energies were on average 0.4 eV off in HSE06 and 0.8 in r²SCAN, and up to 1.1 and 1.7 too low (MgO), and seven faces' affinities 0.3 and 0.4 eV off on average, and up to 0.9 and 1.2; the surface energy is untested."}, "notes": ["The band edges are the crystal's own, and leave out the face's states in the gap.", "The cut breaks 2.7 Cu–Te (2.53 Å), 2.7 Ga–As (2.48 Å) and 2.7 Ga–Te (2.63 Å) bonds per nm², for the two new faces together.", "The slab is bare and stoichiometric. A learned potential (PET-OMat) chose its cut and starting positions, from which r²SCAN+rVV10 relaxed it, with its middle held. A reconstruction may have been missed.", "The remaining notes are on the crystal's structure and ground state.", "The ground state's two gaps alone don't show whether spin–orbit coupling has inverted the bands.", "r²SCAN+rVV10 puts Cu's and Ag's filled d levels too high, so such a compound's gap is typically 0.6 to 1.1 eV too narrow, and can close.", "With spin–orbit coupling a gap in r²SCAN+rVV10 is usually too narrow, unless the bands are inverted, so it needn't be nearer the real one than the gap without."], "caution": "Some of these results are doubtful; see the notes after them.", "structure": {"cell": {"a": 4.141, "c": 17.755}, "sites": [["Cu", "2a", 0, 0, 0], ["Ga", "4e", 0, 0, 0.3266], ["As", "2c", 0, 0.5, 0.25], ["Te", "4f", 0, 0.5, 0.582]], "relaxed_in": "r²SCAN+rVV10", "starting_structure": "a calculated one, made by putting other elements into a structure from the Materials Project or the Crystallography Open Database and relaxing it with the learned potential PET-OMat", "slab": {"atoms": 48, "thickness_A": 16.6, "surface_cell": {"a": 4.14, "b": 17.76, "gamma": 90.0}}}, "values": {"surface_energy_J_per_m2": 0.64, "ionisation_energy_eV": 4.59, "electron_affinity_eV": 4.18, "ionisation_energy_hse06_eV": 4.92, "electron_affinity_hse06_eV": 3.97, "filled_surface_states_above_valence_top_eV": 0.43, "tensile_surface_stress_averaged_over_directions_N_per_m": 0.6, "outer_atoms_move_out_from_slab_middle_A": {"As": 0.12, "Ga": {"least": -0.64, "greatest": -0.51}, "Te": 0.29, "Cu": -0.46}}, "ground_state": {"method": "r²SCAN+rVV10", "program": "dft", "energy_above_hull_meV_per_atom": 17, "magnetic_order": "none"}, "notes_on_the_results": {"notes": ["HSE06 was run on a mesh that is coarse for a slab with no gap, so its band edges are less sure.", "The values leave out spin–orbit coupling, which takes the crystal's gap from 0.41 to 0.26 eV, and can move both band edges. If it inverts the bands, the real face may have states that cross the gap."]}, "run_times": {"this_property": ["The learned potential PET-OMat, first guess at the structure, which DFT may not use (6 atoms): 9 s on 4 vCPUs (AMD EPYC).", "The learned potential PET-OMat, screening and relaxations of candidate slabs, 4 runs (at most 128 atoms): from 27 s (1 face) to 5.0 min (13 faces) on 16 vCPUs (AMD EPYC), summing to 7.0 min.", "r²SCAN+rVV10 relaxation in a fixed cell, 7 runs (cell with vacuum): from 28 s (36 atoms, 16 k-points, 2 steps) to 3.8 min (48 atoms, 27 k-points, 5 steps) on 16 vCPUs, summing to 8.6 min.", "r²SCAN+rVV10 single point, 6 runs: from 24 s (12 atoms, 100 k-points) to 2.1 min (6 atoms, 1,428 k-points) on 4 vCPUs (AMD EPYC), summing to 4.6 min.", "r²SCAN+rVV10 single point, 12 runs: from 22 s (30 atoms, 6 k-points, cell with vacuum) to 2.8 min (36 atoms, 84 k-points, cell with vacuum) on 16 vCPUs (AMD EPYC), summing to 15 min.", "r²SCAN+rVV10 single point with band energies, 3 runs (cell with vacuum): from 69 s (36 atoms, 25 k-points, bands at 28 k-points) to 3.4 min (48 atoms, 56 k-points, bands at 21 k-points) on 16 vCPUs (AMD EPYC), summing to 7.0 min.", "r²SCAN+rVV10 single point with band energies (6 atoms, 147 k-points, bands at 1 k-point): 9 s on 4 vCPUs (AMD EPYC).", "HSE06 single point with band energies (6 atoms, 147 k-points, bands at 4 k-points): 45 s on 16 vCPUs (AMD EPYC).", "HSE06 single point, 4 runs: from 36 s (6 atoms, 147 k-points) to 32 min (30 atoms, 10 k-points, cell with vacuum) on 16 vCPUs (AMD EPYC), summing to 64 min.", "Together these used 27 vCPU-hours.", "These runs were for 5 cuts of its faces together."]}}